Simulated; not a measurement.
{"formula": "CaZr(SO4)3", "space_group": "R3c", "property": "electric field gradients and quadrupole couplings", "method": {"name": "r²SCAN", "program": "dft", "known_error": "In our tests on 74 crystals, 83 quadrupole couplings of various elements lay typically 10% from the measured ones, and within 25% four times in five, though small ones can be far off."}, "notes": ["The gradients are for atoms at rest. Vzz is the tensor's principal value of largest size. A coupling is the size of eQVzz/h, for the isotope's tabulated quadrupole moment Q (Stone, IAEA, INDC(NDS)-0833, 2021). A site's number counts its element's sites in the structure's order.", "The remaining notes are on the crystal's structure and ground state.", "The gap in r²SCAN is typically 20 to 30% too narrow, by our tests."], "structure": {"cell": {"a": 8.993, "c": 23.618}, "sites": [["Ca", "6a", 0, 0, -0.0044], ["Zr", "6a", 0, 0, 0.2075], ["S", "18b", 0.0682, 0.3731, 0.2728], ["O", "18b", 0.0283, 0.2073, 0.5582], ["O", "18b", 0.0747, 0.2132, 0.2585], ["O", "18b", 0.0958, 0.4373, 0.6237], ["O", "18b", 0.1906, 0.4527, 0.3218]], "relaxed_in": "r²SCAN", "starting_structure": "a calculated one from the Materials Project"}, "values": {"sites": {"Ca": {"Vzz_1e21_V_per_m2": 1.52, "asymmetry": 0.0, "isotope": "43Ca", "quadrupole_coupling_size_MHz": 1.5, "highest_NQR_line_MHz": 0.322}, "Zr": {"Vzz_1e21_V_per_m2": -1.07, "asymmetry": 0.0, "isotope": "91Zr", "quadrupole_coupling_size_MHz": 4.54, "highest_NQR_line_MHz": 1.36}, "S": {"Vzz_1e21_V_per_m2": -3.97, "asymmetry": 0.45, "isotope": "33S", "quadrupole_coupling_size_MHz": 6.67, "highest_NQR_line_MHz": 3.44}, "O1": {"Vzz_1e21_V_per_m2": 13.0, "asymmetry": 0.08, "Vzz_axis": "towards a neighbouring S", "isotope": "17O", "quadrupole_coupling_size_MHz": 8.05, "highest_NQR_line_MHz": 2.41}, "O2": {"Vzz_1e21_V_per_m2": 14.2, "asymmetry": 0.1, "Vzz_axis": "towards a neighbouring S", "isotope": "17O", "quadrupole_coupling_size_MHz": 8.81, "highest_NQR_line_MHz": 2.64}, "O3": {"Vzz_1e21_V_per_m2": 13.3, "asymmetry": 0.1, "Vzz_axis": "towards a neighbouring S", "isotope": "17O", "quadrupole_coupling_size_MHz": 8.21, "highest_NQR_line_MHz": 2.46}, "O4": {"Vzz_1e21_V_per_m2": 14.4, "asymmetry": 0.09, "Vzz_axis": "towards a neighbouring S", "isotope": "17O", "quadrupole_coupling_size_MHz": 8.92, "highest_NQR_line_MHz": 2.67}}}, "ground_state": {"method": "r²SCAN", "program": "dft", "energy_above_hull_meV_per_atom": 2, "magnetic_order": "none"}, "notes_on_the_results": {"notes": ["By Löwdin's projections, O2's p orbital along the axis of Vzz holds 1.44 electrons, and the two across it 1.78 each on average; O3's p orbital along the axis of Vzz holds 1.46 electrons, and the two across it 1.78 each on average; O4's p orbital along the axis of Vzz holds 1.44 electrons, and the two across it 1.79 each on average. These counts move charge from anions to cations, so they compare only between sites with like neighbours, and to about 0.03 electron. In our tests such counts followed large changes of a gradient, but not always those of about 10%."]}, "run_times": {"this_property": ["r²SCAN single point with electric field gradients (34 atoms, 108 k-points): 18 s on 16 vCPUs (AMD EPYC).", "r²SCAN single point (34 atoms, 108 k-points): 19 s on 16 vCPUs (AMD EPYC).", "Together these used 9.9 vCPU-minutes."]}}